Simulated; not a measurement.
{"formula": "K3(SeO4)F", "space_group": "I4/mcm", "property": "point defect", "of": {"defect": "O vacancy"}, "method": {"name": "HSE06 supercell at one k-point, with the atoms held where r²SCAN left them after a search in PBEsol, and corrected for its size", "program": "VASP 6.6.1, with our DFT code for the band gap and the permittivities, and pydefect 0.10.1 for the correction", "known_error": "Seven anion vacancies' levels were 0.5 eV from measured ones on average."}, "notes": ["Charges from +2 to 0 were calculated, in a supercell of 72 atoms whose images lie 10.3 Å apart. There, at one mean-value k-point, away from Γ, VASP relaxed five defect structures with PBEsol, and then, with r²SCAN, the best at each charge that the defect held. A relaxation stops, often at its first step in the second functional, once it is predicted to gain under 4 meV more in the first or 8 meV in the second, and that gain is counted. One that runs out of steps may have up to 50 meV left. The size correction (after Kumagai and Oba) uses a static permittivity of 6.5 to 8.8 by axis.", "The remaining notes are on the crystal's structure and ground state.", "The gap in r²SCAN is typically 20 to 30% too narrow, by our tests."], "caution": "Some of these results are doubtful; see the notes after them.", "values": {"stable_charges": null, "transition_levels": null}, "structure": {"cell": {"a": 7.282, "c": 11.429}, "sites": [["K", "4a", 0, 0, 0.25], ["K", "8h", 0.1875, 0.6875, 0], ["Se", "4b", 0, 0.5, 0.25], ["O", "16l", 0.1286, 0.6286, 0.3356], ["F", "4c", 0, 0, 0]], "relaxed_in": "r²SCAN", "starting_structure": "a calculated one from the Materials Project"}, "ground_state": {"method": "r²SCAN", "program": "our DFT code", "energy_above_hull_meV_per_atom": 0, "magnetic_order": "none"}, "notes_on_the_results": {"notes": ["VASP then ran HSE06 on three of the defect's structures and on the perfect cell, with the atoms held. Those are the states that were stable in r²SCAN or might become so, and the hybrid hasn't tested any other charge. The valence-band top is the perfect cell's highest level, moved by r²SCAN's step from its k-point to the true top, and the gap of 6.2 eV is HSE06's by our DFT code.", "Its levels in HSE06 aren't settled, since not every run finished soundly.", "Counting from the valence-band top, the study from r²SCAN's energies, in the same gap, has (+1/0) at 1.33 eV.", "These further numbers aren't settled. By HSE06's own states, at +1 and 0, (+1/0) lies 1.28 eV above the valence-band top."]}, "run_times": {"this_property": ["Our DFT code, r²SCAN single point (18 atoms, 32 k-points): 11 s on 4 vCPUs (Intel Xeon).", "Our DFT code, HSE06 single point (18 atoms, 16 k-points): 21 s on 16 vCPUs (Intel Xeon).", "Our DFT code, r²SCAN single point with band energies (18 atoms, 75 k-points, bands at 4 k-points): 14 s on 4 vCPUs (Intel Xeon).", "Our DFT code, r²SCAN DFPT Γ-point phonons, permittivity and Born charges with their ground state (18 atoms, 32 k-points, further k-points of its own for the field's response): 17 s on 16 vCPUs (AMD EPYC).", "pydefect, finite-size charge corrections, 7 runs: 2 to 4 s each on 4 vCPUs, summing to 17 s.", "Its runs, timed or not, include those on the perfect crystal, and the semilocal search for the defect's structures."]}}